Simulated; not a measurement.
{"formula": "TaFe4Sn", "space_group": "F-43m", "property": "magnetic moments under pressure", "method": {"name": "r²SCAN, from cells of slightly less and more volume with the shape and atoms relaxed, at 0 K", "program": "dft", "known_error": "In our tests of r²SCAN on three strongly magnetic metals, the net moment's fall with pressure was within 12% of the measured one in two of them, but three times too small in YFe₂, and in 29 crystals whose d ln m/d ln V was 1 or more, another meta-GGA found no magnetic order in half, and typically differed by a factor of two in the rest."}, "notes": ["The values leave out spin–orbit coupling.", "The remaining notes are on the crystal's structure and ground state.", "r²SCAN puts the magnetic metals Cr, Fe and Co too low in energy beside many of their compounds, so one that has been made can seem unstable, most of all where that element is among its competing phases. r²SCAN puts grey tin, the reference for Sn, about 0.1 eV per atom too far below white tin, the metal (against the real difference in Mehl et al., arXiv:2010.07168). So a metal's formation energy can be about 0.1 eV too high for each Sn atom, as our fit to measured intermetallics also finds, with a wide scatter. That changes its energy above the hull only where elemental Sn is a competing phase.", "The magnetic orders were compared without spin–orbit coupling, which is strong on Ta, and can change which is lowest.", "r²SCAN can give a metal moments that are too large, or that the real one lacks, and can choose the wrong order."], "structure": {"cell": {"a": 6.946}, "sites": [["Ta", "4a", 0, 0, 0], ["Fe", "16e", 0.6253, 0.6253, 0.6253], ["Sn", "4c", 0.25, 0.25, 0.25]], "relaxed_in": "r²SCAN", "starting_structure": "a calculated one from the Alexandria database"}, "values": {"log_moment_slope_with_log_volume": 0.92, "hydrostatic_bulk_modulus_GPa": 169}, "ground_state": {"method": "r²SCAN", "program": "dft", "energy_above_hull_meV_per_atom": 21, "magnetic_order": "ferrimagnetic"}, "notes_on_the_results": {"notes": ["With 2% less and more volume (steps of 0.02 in ln V), and the shape and atoms relaxed, in the same magnetic order, the pressure changes by +3.51 and −3.26 GPa, which is a bulk modulus of 169 GPa.", "The integral of the spin density's size, which is 2.04 μB per atom, changes by −1.91% when squeezed and by +1.75% when stretched, so d ln m/d ln V is 0.92. The net moment changes by −0.068 and +0.048 μB per formula unit."]}, "run_times": {"this_property": ["r²SCAN relaxation in a fixed cell, 3 runs (6 atoms, 1,024 k-points, spin-polarised): from 9 s (1 step) to 11 s (3 steps) on 16 vCPUs (AMD EPYC), summing to 31 s."]}}